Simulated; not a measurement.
{"formula": "FeSe2", "space_group": "Pnnm", "property": "relaxed structure and ground state", "method": {"name": "PBE", "program": "dft", "in_general": "The crystal is relaxed with density functional theory in a plane-wave PAW code, using PBE, a GGA functional, with spin. DFT starts from a learned potential's guess (PET-MAD or PET-OMat) where that lies near the starting structure, and from the starting structure too where the guess goes far. A few collinear magnetic orders are tried wherever a moment survives, and the relaxation keeps the starting symmetry unless such an order lowers it. All this is at 0 K, for perfectly ordered crystals, without zero-point energy, spin–orbit coupling, a Hubbard U or long-range dispersion forces."}, "values": {"volume_Å3_per_atom": 16.65, "density_g_per_cm3": 7.11, "formation_energy_eV_per_atom": -0.357, "band_gap_eV": 0.35, "least_direct_gap_eV": 0.83, "magnetic_order": "none"}, "structure": {"cell": {"a": 4.803, "b": 5.778, "c": 3.599}, "sites": [["Fe", "2a", 0, 0, 0], ["Se", "4g", 0.2183, 0.3674, 0]], "relaxed_in": "PBE", "starting_structure": "a measured one from the Crystallography Open Database", "before_relaxation": {"space_group": "Pnnm", "cell": {"a": 4.788, "b": 5.778, "c": 3.582}, "sites": [["Fe", "2a", 0, 0, 0], ["Se", "4g", 0.2148, 0.3692, 0]]}}, "measured": ["Measured at 198 K: a = 4.788 Å, b = 5.778 Å and c = 3.582 Å (Lavina et al., Crystals, 2018; COD 9017436). The relaxed volume is 0.8% larger. In the measured cell, the relaxed fractional coordinates put every atom within 0.02 Å of its measured place."], "notes_on_the_results": {"notes": ["Relaxed FeSe₂: space group Pnnm, 6 atoms in the primitive cell, 16.65 Å³ per atom, 7.11 g/cm³", "Neighbours: Fe has 6 Se (2 at 2.37 and 4 at 2.38 Å) [FeSe₆ octahedron, angles 82 to 98°]. Se has 3 Fe (1 at 2.37 and 2 at 2.38 Å) and 1 Se at 2.60 Å. The shortest Fe–Fe distance is 3.60 Å.", "Formation energy: −0.357 eV per atom, from ferromagnetic bcc Fe (space group Im-3m) and trigonal Se (space group P3_121).", "Magnetism: no moments. No lower state came from starting with parallel or opposed spins.", "Band gap (PBE): 0.35 eV, indirect, from a point near k = (0.36, 0, 0) to the zone-boundary point k = (0, 0.5, 0.5). The least direct gap is 0.83 eV, at a point near k = (0, 0.44, 0.37). Here k is in the reciprocal axes of the conventional cell."]}, "run_times": {"this_calculation": ["PBE single point, 14 runs: from 3 s (6 atoms, 120 k-points, light settings) to 13 s (12 atoms, 150 k-points, spin-polarised, light settings) on 4 vCPUs (AMD EPYC), summing to 95 s.", "PBE relaxation (6 atoms, 200 k-points, 6 steps): 5 s on 4 vCPUs (AMD EPYC).", "PBE single point with band energies, 3 runs (6 atoms, 224 k-points): from 4 s (bands at 50 k-points) to 7 s (bands at 222 k-points) on 4 vCPUs (AMD EPYC), summing to 15 s.", "Together these used 7.7 vCPU-minutes."]}}